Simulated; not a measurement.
{"formula": "ZrFeBC", "space_group": "P4/nmm", "property": "optical response and colour of a metal", "method": {"name": "r²SCAN", "program": "dft", "known_error": "In our tests on 21 metals, its reflectance near 633 nm missed the measured one by 4 percentage points in the median, but by 19 to 28 in copper, TiN and AuAl₂, and in an earlier test by 38 in VN."}, "notes": ["The spectrum is that of independent particles, without local fields or spin–orbit coupling. The free electrons' damping isn't calculated, but taken as 0.1 eV. The transitions between bands are smeared by 0.1 eV, and their lifetimes, which would smooth peaks and dips, are left out.", "A reflectance is a flat surface's at normal incidence, and the colour is that of its mirror reflection in daylight. They and ε are means over polarisations. The film is free-standing and has that mean ε, and the sunlight is AM1.5G. The sphere is far smaller than the wavelength, and a value for a range is a mean over photon energy.", "These are the figures of the magnetic order that is given, and can change much with that order. The plasma energy and colour can be far off if the moments are false.", "The lowest plasmon is taken as the first energy at which ε₁ rises through zero with an ε₂ under 2, or under 5 if that zero is sharp. The strongest peak of energy loss can lie far higher. Over 8 eV ε₁ often grazes zero, so the plasmon can be many eV wide, and another zero could have counted. Its energy hasn't been tested against measurement.", "The remaining notes are on the crystal's structure and ground state.", "r²SCAN puts the magnetic metals Cr, Fe and Co too low in energy beside many of their compounds, so one that has been made can seem unstable, most of all where that element is among its competing phases.", "r²SCAN can give a metal moments that are too large, or that the real one lacks, and can choose the wrong order."], "values": {"unscreened_plasma_energy_of_free_electrons_eV": 2.72, "least_unscreened_plasma_energy_over_polarisations_eV": 2.09, "polarisation_of_plasmon_and_onset": "across c", "lowest_plasmon_eV": 20.12, "interband_onset_eV": null, "reflectance_percent": {"450 nm": 48, "550 nm": 56, "633 nm": 56, "650 nm": 56}, "permittivity_at_633_nm": {"ε1": 0.14, "ε2": 23}, "interband_ε2": {"0.5 eV": 33, "0.75 eV": 41, "1 eV": 49, "1.25 eV": 45, "1.5 eV": 28, "2 eV": 23, "3 eV": 12, "5 eV": 9.7}, "colour_CIELAB": {"L*": 79, "a*": -2, "b*": 6, "C*": 7}, "sunlight_absorbed_by_an_opaque_piece_percent": 43, "daylight_through_a_10_nm_film_percent": 22, "width_of_hyperbolic_range_eV": 0.0, "absorption_of_a_small_sphere_in_water_um2_per_um3": {"400 to 700 nm": 16, "700 to 1350 nm": 4.2}, "mean_interband_ε2_from_800_to_2500_nm": 41}, "structure": {"origin_choice": 2, "cell": {"a": 3.357, "c": 7.687}, "sites": [["Zr", "2c", 0.25, 0.25, 0.3438], ["Fe", "2a", 0.75, 0.25, 0], ["B", "2c", 0.25, 0.25, 0.8309], ["C", "2c", 0.25, 0.25, 0.6323]], "relaxed_in": "r²SCAN", "starting_structure": "a calculated one from the Alexandria database"}, "ground_state": {"method": "r²SCAN", "program": "dft", "energy_above_hull_meV_per_atom": 90, "magnetic_order": "antiferromagnetic"}, "notes_on_the_results": {"notes": ["The free electrons' plasma energy is 2.72 eV (3.0 across c and 2.1 along c). The plasmon is given for light polarised across c, where the crystal conducts best. That polarisation's ε₁ first rises through zero at 0.50 eV, but with an ε₂ of 38 that is too damped to count as a plasmon. The lowest zero that is sharp, or has little loss, is the plasmon at 20.12 eV.", "Up to 8 eV, the mean ε₂ of the transitions between bands has a local peak of 50 at 1.0 eV. For light polarised across c, the ε₂ of the transitions between bands is already over 1 at 0.3 eV, the lowest energy that is looked at, so no onset is given. A clear window, in which it stays under 1 just above the plasmon, is looked for only where the plasmon lies under 5 eV.", "At 633 nm, by axis, ε is −0.33 + 22i across c and 1.1 + 24i along c.", "The absorption of a small sphere of it in water has no strong, clear peak between 0.5 and 5 eV, but rises to 46 μm² per μm³ by 5 eV. The sphere's plasmon needs ε₁ near −3.5 and a small ε₂.", "From 2.69 eV to 4.32 eV, ε₁ is negative for one polarisation and positive for another, and that is the widest of several such stretches. But to count as hyperbolic it has to be larger in size than ε₂ in both, and no such range is 0.05 eV wide. Within that stretch it comes nearest at 3.80 eV, where ε is 4.3 + 10i across c and −3.6 + 7.1i along c."]}, "run_times": {"this_property": ["r²SCAN single point with independent-particle optics (16 atoms, 484 k-points, 242-point k-mesh for the optics, 170 bands, k·p interpolation between the k-points, spin-polarised): 40 s on 16 vCPUs (AMD EPYC)."]}}